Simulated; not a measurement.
{"formula": "SiC", "space_group": "F-43m", "property": "point defect", "of": {"defect": "Sc on Si's site"}, "method": {"name": "HSE06 supercell at one k-point, with the atoms relaxed from where r²SCAN left them after a search in PBEsol, and corrected for its size, with r²SCAN's changes of energy in a larger supercell of 144 atoms", "program": "VASP 6.6.1, with our DFT code for the band gap and the permittivities, and pydefect 0.10.1 for the correction", "known_error": "Only two deep acceptors' levels were checked, which were 0.06 and 0.13 eV deeper than measured; it binds localised holes less deeply than our study in r²SCAN, by up to 2 eV in the widest gaps; those tests had no larger supercell and no relaxation in the hybrid. This method failed a later check on 3d metals on a host atom's site, though it would have passed without the cases in Ge. It missed 10 of 29 measured levels, and we allowed at most a fifth. With each missed one put at a band edge, it was off by 22% of the gap on average, and a guess of mid-gap by 22%. That leaves out 16 more, which it hadn't settled or hadn't been run for. Of the 14 in hosts other than Ge it missed 1, and was off by 9%, against that guess's 22%."}, "notes": ["Charges from +1 to −1 were calculated, in a supercell of 72 atoms whose images lie 9.7 Å apart. There, at one mean-value k-point, away from Γ, VASP relaxed eight defect structures with PBEsol, and then, with r²SCAN, the best at each charge that the defect held. A relaxation stops, often at its first step in the second functional, once it is predicted to gain under 4 meV more in the first or 8 meV in the second, and that gain is counted. One that runs out of steps may have up to 50 meV left. The size correction (after Kumagai and Oba) uses a static permittivity of 9.8.", "Where Sc has a partly filled d or f shell, its levels are less sure, since its starting structures and spins come from semilocal functionals, and a hybrid too can misplace such a shell.", "Only the nearest neighbours are listed, so longer bonds may be left out.", "The remaining notes are on the crystal's structure and ground state.", "The gap in r²SCAN is typically 20 to 30% too narrow, by our tests."], "caution": "Some of these results are doubtful; see the notes after them.", "structure": {"cell": {"a": 4.356}, "sites": [["Si", "4a", 0, 0, 0], ["C", "4c", 0.25, 0.25, 0.25]], "relaxed_in": "r²SCAN", "starting_structure": "a measured one from the Crystallography Open Database"}, "values": {"host_band_gap_eV": 2.23, "stable_charges": [0, -1], "further_charges_may_be_stable": true, "transition_levels": [{"charges": "0/-1", "above_valence_band_eV": 0.59, "below_conduction_band_eV": 1.64}], "capture_of_a_carrier": {"charge_before": 0, "captures": "electron", "zero_phonon_line_eV": 1.64, "relaxation_energy_eV": 0.51, "mean_phonon_energy_meV": 77, "huang_rhys_factor": 6.7, "classical_barrier_to_nonradiative_capture_eV": 0.62, "emission_peak_if_radiative_eV": 1.13, "emission_width_at_300_K_eV": 0.49}}, "measured": ["Measured on SiC (6H, P63mc): defect level above the valence band 0.24 eV (for Sc, acceptor, thermal ionisation).", "Measured on SiC (6H, P63mc): defect level above the valence band 0.24 eV (for Sc, acceptor, first of two levels, thermal ionisation energy).", "Measured on SiC (6H, P63mc): defect level above the valence band 0.55 eV (for Sc, acceptor, thermal ionisation energy, one of two values, Hall or admittance spectroscopy)."], "ground_state": {"method": "r²SCAN", "program": "our DFT code", "energy_above_hull_meV_per_atom": 0, "magnetic_order": "none"}, "notes_on_the_results": {"notes": ["VASP then relaxed the perfect cell and three of the defect's structures in HSE06, on the same lattice. The perfect cell's atoms hardly moved. The valence-band top is the perfect cell's highest level, moved by r²SCAN's step from its k-point to the true top, and the gap of 2.2 eV is HSE06's by our DFT code.", "With r²SCAN, VASP also relaxed the states that are stable or nearly so in a larger supercell, of 144 atoms whose images lie 12.7 Å apart, and corrected them likewise. That changed their energies by +0.04 eV at 0 and 0.00 eV at −1. HSE06 wasn't run in that cell, and its energies at those charges are given the same changes.", "As the Fermi level rises through the gap, the defect's charge goes from 0 to −1. (0/−1) lies 0.59 eV above the valence-band top and 1.64 eV below the conduction-band bottom. No positive state was found to be stable in the gap (but no starting structure put a second hole into the first one's distortion).", "Counting from the valence-band top, the study from r²SCAN's energies, in the same gap, has (0/−1) at 0.69 eV. That study's energy at a charge of 0 isn't plain r²SCAN's, whose self-interaction tends to spread a carrier. The trapped hole's energy is taken from its orbital, as calculated in the same structure without that carrier.", "At a charge of −1, it has 4 C at 2.11 Å, where Si had 4 C at 1.89 Å. At a charge of 0, with one unpaired electron and 67% of the atoms' spin on one C and one Sc, it has 4 C at 2.10 to 2.17 Å, where Si had 4 C at 1.89 Å.", "The defect's own relaxation in HSE06 gained 0.09 eV at 0 and 0.01 eV at −1. With self-interaction taken out, the study in r²SCAN traps a hole 0.69 eV from the valence-band top, at a charge of 0. Methods can differ by half an eV or more on such a carrier, even on one structure.", "At a charge of 0 the defect can capture an electron from the conduction-band bottom, which frees 1.64 eV. The atoms then move, by 1.2 amu^½ Å in mass-weighted distance, and give 0.51 eV to phonons, so the emission peaks at 1.13 eV. Of that relaxation, 0.11 eV is the correction for the cell's size, mostly for the ions' polarisation beyond it. The motion and its forces are only those within the cell. By the forces that set off that motion, the phonons' mean energy is 77 meV, and so the Huang–Rhys factor is 6.7. That makes the band 0.47 eV wide at half its height in the cold, and 0.49 eV at 300 K. The two states' parabolas cross 0.62 eV up, which is the classical barrier to capture without light. Any error in HSE06's gap passes into these energies. Stiff modes rule the phonons' mean energy, so the Huang–Rhys factor is a lower bound. In our one test, HSE06 put the emission of C in GaN 0.6 eV too low.", "The functionals r²SCAN, HSE06 and DD-RSH-CAM agree that this defect can turn negative (an acceptor level), and that it is stable at a charge of 0 and −1. A level counts here however deep it is, and needn't dope the crystal. Further charges may be stable in each. The one level that can be compared is (0/−1): r²SCAN, HSE06 and DD-RSH-CAM put it 31%, 26% and 32% of the way up their gaps, and differ by 6% of the gap. These results aren't independent: each hybrid starts from r²SCAN's structures and spins and tries no other charge, and r²SCAN takes HSE06's band edges.", "Across a series of dopants on Si's site in this crystal, r²SCAN, HSE06 and DD-RSH-CAM mostly agree on the trend of the levels that all three give as values. Among 16 dopants, 63 pairs of those levels have the same charges and lie at least 5% of the gap apart in some functional, and all three put 58 of these pairs in the same order. That leaves out any level that one of them doesn't settle, on which they may agree less. On whether a dopant can turn positive, negative, both or neither anywhere in the gap, they agree for 14 of the 20 whose stable charges all three give."]}, "run_times": {"this_property": ["Our DFT code, r²SCAN single point (2 atoms, 432 k-points): 3 s on 4 vCPUs (AMD EPYC).", "Our DFT code, HSE06 single point with band energies (2 atoms, 432 k-points, bands at 1 k-point): 4 s on 16 vCPUs (AMD EPYC).", "Our DFT code, r²SCAN single point with band energies (2 atoms, 10×10×10 k-mesh, bands at 4 k-points): 3 s on 4 vCPUs (AMD EPYC).", "Our DFT code, r²SCAN DFPT Γ-point phonons, permittivity and Born charges with their ground state (2 atoms, 432 k-points, further k-points of its own for the field's response): 5 s on 4 vCPUs (AMD EPYC).", "pydefect, finite-size charge corrections, 16 runs: 2 to 3 s each on 4 vCPUs (AMD EPYC), summing to 36 s.", "Its runs, timed or not, include those on the perfect crystal, and the semilocal search for the defect's structures."]}}